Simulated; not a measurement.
{"formula": "ZnGeSb2", "space_group": "I-42d", "property": "effective masses", "method": {"name": "r²SCAN+rVV10 without spin–orbit coupling or phonons, as the bare bands' conductivity masses, averaged over each edge's carriers at 300 K", "program": "The DFT code and BoltzTraP2 26.3.1"}, "notes": ["A carrier's mass is the harmonic mean over directions.", "The distance to the next band is the least at one k-point, among the states within 0.1 eV of the edge.", "A density-of-states mass gives the effective density of states at 300 K, and can lie under the conductivity mass where a band isn't parabolic.", "Spin–orbit coupling on its heavy atoms can change the masses markedly.", "The remaining notes are on the crystal's structure and ground state.", "With spin–orbit coupling a gap in r²SCAN+rVV10 is usually too narrow, so it needn't be nearer the real one than the gap without."], "caution": "Some of these results are doubtful; see the notes after them.", "values": {"electron_mass_mₑ": 0.074, "electron_masses_by_direction_mₑ": {"in the ab plane": 0.077, "along c": 0.067}, "electron_density_of_states_mass_mₑ": 0.056, "effective_density_of_conduction_states_at_300_K_per_cm3": 3.4e+17, "conduction_bottom_at": "Γ", "distance_to_the_next_conduction_band_eV": 0.03, "hole_mass_mₑ": 0.24, "hole_masses_by_direction_mₑ": {"in the ab plane": 0.25, "along c": 0.22}, "hole_density_of_states_mass_mₑ": 0.39, "effective_density_of_valence_states_at_300_K_per_cm3": 6.1e+18, "valence_top_at": "Γ", "distance_to_the_next_valence_band_eV": 0.0}, "structure": {"cell": {"a": 6.092, "c": 12.095}, "sites": [["Zn", "4a", 0, 0, 0], ["Ge", "4b", 0, 0, 0.5], ["Sb", "8d", 0.2453, 0.25, 0.125]], "relaxed_in": "r²SCAN+rVV10", "starting_structure": "a calculated one, made by putting other elements into a structure from the Materials Project or the Crystallography Open Database and relaxing it with the learned potential PET-OMat"}, "ground_state": {"method": "r²SCAN+rVV10", "program": "dft", "energy_above_hull_meV_per_atom": 15, "magnetic_order": "none"}, "notes_on_the_results": {"notes": ["The gap of these bands, 0.23 eV, is well under HSE06's with spin–orbit coupling, 0.38, so a light band's mass is probably too light.", "The remaining notes are on the crystal's structure and ground state.", "In r²SCAN+rVV10, a gap as narrow as this crystal's is often half the real one, or less."], "on_the_method": {"known_error": "These bands' gap is far from HSE06's, which our tests don't cover, and a light band's mass can then be off by a factor of two or more."}}, "run_times": {"this_property": ["r²SCAN+rVV10 single point with band energies (8 atoms, 5×5×5 k-mesh, bands at 30 k-points): 23 s on 4 vCPUs (AMD EPYC).", "r²SCAN+rVV10 single point with band energies, 5 runs (8 atoms, 5×5×5 k-mesh): from 14 s (bands at 135 k-points) to 39 s (bands at 320 k-points) on 16 vCPUs, summing to 2.5 min.", "BoltzTraP2, band interpolation and Boltzmann transport (8 atoms, 5 bands, 633 irreducible k-points): 14 s on 4 vCPUs (Intel Xeon).", "Together these used 43 vCPU-minutes."]}}